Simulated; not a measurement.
{"formula": "KBOF2", "space_group": "P2_1/c", "property": "point defect", "of": {"defect": "Pr on K's site", "site": ["K", "4e", 0.347, 0.7163, 0.8527]}, "method": {"name": "DD-RSH-CAM supercell at one k-point, with the atoms held where r²SCAN left them after a search in PBEsol, and corrected for its size, with the 4f electrons of Pr held in the core, as many as Pr³⁺ has", "program": "VASP 6.6.1, with our DFT code for the band gap and the permittivities, and pydefect 0.10.1 for the correction", "known_error": "This sort of defect wasn't checked systematically, but donors' levels deeper than 0.1 eV were 0.4 eV from measured ones on average, and anion vacancies' 0.2 eV; any level at which the 4f shell of Pr gains or loses an electron is missing, and so is any charge that needs one."}, "notes": ["Each charge's spin was chosen at a k-point that splits degenerate levels, and in PBEsol unless another came close there, so a higher one may be the true one. Only the nearest neighbours are listed, so longer bonds may be left out.", "In our tests on nine oxides of Zn, Cd or main-group metals, DD-RSH-CAM's gap was always wider than the measured one, by 0.7 eV on average. So this gap may be too wide, and levels may lie nearer one edge or both than is given.", "The remaining notes are on the crystal's structure and ground state.", "The gap in r²SCAN is typically 20 to 30% too narrow, by our tests."], "caution": "Some of these results are doubtful; see the notes after them.", "structure": {"cell": {"a": 9.732, "b": 6.919, "c": 15.077, "beta": 128.7}, "sites": [["K", "4e", 0.1039, 0.0928, 0.431], ["K", "4e", 0.2852, 0.5664, 0.5823], ["K", "4e", 0.347, 0.7163, 0.8527], ["B", "4e", 0.0844, 0.1476, 0.1762], ["B", "4e", 0.2859, 0.1079, 0.6913], ["B", "4e", 0.346, 0.2332, 0.8654], ["O", "4e", 0.1414, 0.2386, 0.6256], ["O", "4e", 0.1999, 0.1392, 0.2967], ["O", "4e", 0.3576, 0.0828, 0.8062], ["F", "4e", 0.051, 0.549, 0.6313], ["F", "4e", 0.0896, 0.7152, 0.3665], ["F", "4e", 0.2292, 0.5818, 0.1357], ["F", "4e", 0.3431, 0.1514, 0.9531], ["F", "4e", 0.421, 0.1662, 0.6827], ["F", "4e", 0.4902, 0.6547, 0.0692]], "relaxed_in": "r²SCAN", "starting_structure": "a measured one from the Crystallography Open Database"}, "values": {"host_band_gap_eV": 12.05, "stable_charges": [2, 1, 0], "further_charges_may_be_stable": true, "transition_levels": [{"charges": "+2/+1", "above_valence_band_eV": 7.71, "below_conduction_band_eV": 4.33}, {"charges": "+1/0", "above_valence_band_eV": 9.64, "below_conduction_band_eV": 2.41}]}, "ground_state": {"method": "r²SCAN", "program": "our DFT code", "energy_above_hull_meV_per_atom": 0, "magnetic_order": "none"}, "notes_on_the_results": {"notes": ["Charges from +2 to 0 were calculated, in a supercell of 120 atoms whose images lie 11.9 Å apart. There, at one mean-value k-point, away from Γ, VASP relaxed 15 defect structures with PBEsol, and then, with r²SCAN, the best at each charge that the defect held. A relaxation stops, often at its first step in the second functional, once it is predicted to gain under 4 meV more in the first or 8 meV in the second, and that gain is counted. One that runs out of steps may have up to 50 meV left. The size correction (after Kumagai and Oba) uses a static permittivity of 4.8 to 5.6 by axis. Of three sites it is on the one that is lowest at a charge of +2, by 0.26 and 0.76 eV in PBEsol. Its other charges were started only there, and on another site its levels may differ.", "VASP then ran DD-RSH-CAM on three of the defect's structures and on the perfect cell, with the atoms held. Those are the states that were stable in r²SCAN or might become so, and the hybrid hasn't tested any other charge. The valence-band top is the perfect cell's highest level, moved by r²SCAN's step from its k-point to the true top, and the gap of 12.0 eV is DD-RSH-CAM's by our DFT code. DD-RSH-CAM's share of exact exchange falls from 100% at short range to 50% at long range, which is the inverse of the crystal's electronic permittivity, and is half way between at 0.3 Å.", "As the Fermi level rises through the gap, the defect's charge goes from +2 to +1, then 0. (+2/+1) lies 7.71 eV above the valence-band top and 4.33 eV below the conduction-band bottom. (+1/0) lies 9.64 eV above the valence-band top and 2.41 eV below the conduction-band bottom. No negative state was found to be stable in the gap.", "Counting from the valence-band top, the study from r²SCAN's energies, in HSE06's gap of 8.1 eV, has (+2/+1) at 5.37 eV; (+1/0) at 6.97 eV. That puts (+2/+1) 2.74 eV and (+1/0) 1.14 eV below HSE06's conduction-band bottom.", "At a charge of +2, it has 7 F at 2.37 to 2.69 Å and 2 O at 2.43 to 2.50 Å, where K had 2 O at 2.65 to 2.70 Å and 7 F at 2.65 to 3.05 Å. At a charge of +1, with one unpaired electron and 92% of the atoms' spin on one Pr, it has 7 F at 2.51 to 2.82 Å and 2 O at 2.52 to 2.57 Å, where K had 2 O at 2.65 to 2.70 Å and 7 F at 2.65 to 3.05 Å. At a charge of 0, with two unpaired electrons and 88% of the atoms' spin on one Pr, it has 2 O at 2.59 to 2.69 Å and 7 F at 2.64 to 3.09 Å, where K had 2 O at 2.65 to 2.70 Å and 7 F at 2.65 to 3.05 Å.", "At a charge of +2, DD-RSH-CAM leaves a force of 1.0 eV/Å, net of any in the perfect cell, on an atom, so that state might gain up to some tenths of an eV by relaxing.", "The 4f electrons of Pr are held in the core, so any band edge, level or trapping that they would bring is left out. No run was made at a negative charge, since the search stops where PBEsol shows no level of the defect's own for more electrons, so such a state isn't ruled out."]}, "run_times": {"this_property": ["Our DFT code, r²SCAN DFPT permittivity and Born charges with their ground state (60 atoms, 12 k-points, further k-points of its own for the field's response): 84 s on 16 vCPUs (Intel Xeon).", "Our DFT code, RPA@r²SCAN dielectric matrix at one q-point with its ground state (60 atoms, 2 k-points, 3,305 empty bands, 100 eV screening cutoff): 4.1 min on 16 vCPUs (AMD EPYC).", "Our DFT code, DD-RSH-CAM single point (60 atoms, 8 k-points): 3.6 min on 32 vCPUs (Intel Xeon).", "Our DFT code, r²SCAN single point (60 atoms, 12 k-points): 32 s on 4 vCPUs (Intel Xeon Platinum 8375C).", "Our DFT code, HSE06 single point (60 atoms, 8 k-points): 3.5 min on 32 vCPUs (Intel Xeon).", "Our DFT code, r²SCAN single point with band energies (60 atoms, 45 k-points, bands at 4 k-points): 18 s on 16 vCPUs (Intel Xeon).", "Our DFT code, r²SCAN DFPT Γ-point phonons, permittivity and Born charges with their ground state (60 atoms, 12 k-points, further k-points of its own for the field's response): 9 s on one H100 GPU.", "pydefect, finite-size charge corrections, 12 runs: 2 to 3 s each on 4 vCPUs, summing to 27 s.", "Its runs, timed or not, include those on the perfect crystal, and the semilocal search for the defect's structures."]}}